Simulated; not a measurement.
{"formula": "Mn2(AsO4)(OH)", "space_group": "Pnnm", "property": "Bader charges", "method": {"name": "r²SCAN+U (U = 1.7 eV on Mn), with Bader's analysis of the density", "program": "our DFT code", "known_error": "In our tests on over 100 crystals, our DFT code's and VASP's mean charges of an element differed by 0.01 e in the median, and by about 0.3 e at most, in perchlorates, where our DFT code's match a calculation with all the electrons."}, "notes": ["A Bader charge is not an oxidation state: in a salt it's usually smaller, and in an alloy it also counts how the atoms share the space.", "Our own script averages the atoms' charges, and gives any maximum of the density on a bond between two like atoms of a non-metal or metalloid to those atoms.", "The remaining notes are on the crystal's structure and ground state.", "In our tests on oxides of divalent Mn or Ni, the gap in r²SCAN with a U was mostly too narrow, by up to 1.8 eV.", "r²SCAN+U can choose the wrong magnetic order, or give one to a crystal that really has none."], "caution": "The crystal's structure or ground state is in some doubt; see the notes after the results.", "values": {"mean_charges_e": {"Mn": 1.58, "H": 0.58, "As": 2.82, "O": -1.31}, "mean_basin_volumes_Å3": {"Mn": 10.9, "H": 3.0, "As": 7.8, "O": 15.8}}, "structure": {"cell": {"a": 8.536, "b": 8.728, "c": 6.33}, "sites": [["Mn", "4e", 0, 0, 0.2481], ["Mn", "4g", 0.1422, 0.3672, 0], ["H", "4g", 0.2168, 0.0827, 0], ["As", "4g", 0.2452, 0.7451, 0], ["O", "4g", 0.1043, 0.609, 0], ["O", "4g", 0.1136, 0.128, 0], ["O", "4g", 0.4172, 0.6471, 0], ["O", "8h", 0.2249, 0.8592, 0.2154]], "relaxed_in": "r²SCAN+U (U = 1.7 eV on Mn)", "starting_structure": "a measured one from the Crystallography Open Database"}, "ground_state": {"method": "r²SCAN+U", "program": "our DFT code", "energy_above_hull_meV_per_atom": 0, "magnetic_order": "antiferromagnetic"}, "notes_on_the_results": {"notes": ["The basins leave out 5% of the cell, where the density is under 0.001 electrons per bohr³.", "The remaining notes are on the crystal's structure and ground state.", "In rougher runs, whose k-points may differ, another magnetic order lies only 3.0 meV per Mn above the one that is given, and has a gap in r²SCAN+U that is about 0.3 eV narrower."]}, "run_times": {"this_property": ["Our DFT code, r²SCAN+U single point with Bader charges (72 atoms, 48 k-points, spin-polarised): 3.2 min on 16 vCPUs (AMD EPYC)."]}}